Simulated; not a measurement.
{"formula": "NpSe3", "space_group": "P2_1/m", "property": "band gap", "method": {"name": "HSE06, without phonons or spin–orbit coupling", "program": "dft", "known_error": "We have no test on such magnets, and in our tests on four magnetic dioxides of actinides HSE06 missed the measured gap by 0.3 eV on average."}, "notes": ["Whether the gap is direct is judged in the zone of the magnetic cell, which is twice as large as the crystal's primitive cell and folds its bands.", "HSE06 with spin–orbit coupling isn't set up here for magnets.", "Spin–orbit coupling, which is left out, splits a partly filled f shell, and may change this gap markedly.", "The remaining notes are on the crystal's structure and ground state.", "A partly filled 5f shell has several states in r²SCAN, and a calculation can end in one that is up to 0.1 eV per atom above the lowest, with another gap and another ranking of the magnetic orders.", "The ground state's moments on neptunium are the spins alone, without the orbital moments that spin–orbit coupling brings. The real moments on neptunium, and their order, may be quite different, or they may vanish.", "r²SCAN puts the filled 5f levels of neptunium too high and the empty ones too low, which can close a gap.", "r²SCAN+rVV10 can give a metal moments that are too large, or that the real one lacks, and can choose the wrong order."], "caution": "The crystal's structure or ground state is in some doubt; see the notes after the results.", "structure": {"cell": {"a": 5.638, "b": 4.106, "c": 9.44, "beta": 97.5}, "sites": [["Np", "2e", 0.2172, 0.25, 0.3465], ["Se", "2e", 0.0367, 0.25, 0.8285], ["Se", "2e", 0.6248, 0.25, 0.8401], ["Se", "2e", 0.7352, 0.25, 0.4367]], "relaxed_in": "r²SCAN+rVV10", "starting_structure": "a calculated one from the Materials Project"}, "values": {"band_gap_eV": 0.97, "gap_type": "indirect", "least_direct_gap_eV": 1.06, "band_gap_with_spin_orbit_eV": null}, "ground_state": {"method": "r²SCAN+rVV10", "program": "dft", "energy_above_hull_meV_per_atom": 14, "band_gap_eV": 0.0, "band_gap_with_spin_orbit_eV": 0.0, "magnetic_order": "antiferromagnetic", "kind_of_order_is_decided_in_this_method": false}, "notes_on_the_results": {"notes": ["The structure was relaxed as a metal's, since r²SCAN+rVV10 leaves it no gap.", "The remaining notes are on the crystal's structure and ground state.", "The magnetic order is undecided, since the lowest states are too close to rank with confidence.", "The ground state's bands, in r²SCAN+rVV10, touch or overlap only slightly, and that functional can close a real gap.", "Spin–orbit coupling takes the ground state's density of states at the Fermi level from 0.10 to 0.00 per eV per atom."]}, "run_times": {"this_property": ["HSE06 single point with band energies, 2 runs (16 atoms, 50 k-points, bands at 8 k-points, spin-polarised): 24 to 33 min each on 32 vCPUs (AMD EPYC).", "PBEsol+U single point, 2 runs (16 atoms, 12 k-points, spin-polarised): 20 to 38 s each on 4 vCPUs (AMD EPYC).", "PBEsol+U search for the lowest filling of the orbitals (16 atoms, 12 k-points, spin-polarised, light settings): 2.5 min on 4 vCPUs (AMD EPYC).", "Together these used 31 vCPU-hours."]}}